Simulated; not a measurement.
{"material": "amorphous GaNbO₄ on GaN", "family": "amorphous insulators on GaN and silicon carbide", "design": {"channel": "GaN", "host": "Nb", "guest": "Ga", "share": 0.5, "nitrogen": 0}, "what": "one periodic stack of amorphous GaNbO₄ and GaN(0001), with two interfaces", "formula": "Ga139Nb19H18N120O85", "method": "Quenched from the melt with the learned potential PET-MAD, and partly relaxed in r²SCAN with the channel's inner planes held. The barriers use this stack's line-up, HSE06 edges for the channel, and dielectric-dependent PBE0 edges for the vibrating glass. The channel is two mirrored halves, whose backs are capped with hydrogen and face each other across a gap.", "check_against_measurements": {"summary": "Barriers for holes were compared with 18 photoemission values from three groups, mostly of simple oxides on GaN. A change of insulator within one group's values was 0.63 eV off, against 1.03 eV for predicting no change, but among the metal oxides alone it was hardly better than predicting no change. Barriers for electrons failed the same check (1.6 eV off, no better than no change), and oxynitrides, the interface's own dipole and the other properties are unchecked.", "properties": {"barrier for holes": {"bar": "missed, with an error in a change of 0.63 eV, where 0.5 was allowed and predicting no change gives 1.03", "least_change_taken_as_resolved": "0.65 eV"}}, "failed": {"barrier for electrons": "an error in a change of 1.63 eV, against a bar of 0.50 and 1.60 for predicting no change"}}, "known_limit": "Against 12 measured cases on GaN and SiC, ten of this method's conduction edges were within about 0.8 eV, as often high as low. MgO's was about 3 eV too low, and that of an oxide of Al and Ti 1.5 eV too high. So a change in the barrier for electrons between insulators was no better than predicting none.", "caveats": ["By our own rule, a cell is partly crystallised if its cations' strongest Bragg peak is over half a perfect crystal's. Glassy ones have 0.15 to 0.4 of it, and some lie between.", "The hybrid's gaps of these glasses can miss those of real films by about 2 eV either way. Silica's is 9.9 eV against a measured 8.9 (Afanas'ev and Stesmans, 2000), and MgO's barriers on GaN are 2.3 eV for holes and 0.1 for electrons, against a measured 1.2 and 2.8 (Supardan and colleagues, 2019)."], "against_photoemission": "This very pair wasn't compared. In the check's Ga₂O₃ on GaN, the insulator's conduction edge over the channel's valence edge is 0.38 eV below one group's measured value, and the barrier for holes is within 0.1 eV of one group's measured value. This design may miss by another amount.", "quench_ps": 13.8, "partly_crystallised": false, "strongest_bragg_peak_of_the_cations": 0.278, "barriers_ev": {"electrons": 1.295, "holes": 1.185}, "r2scan_gap_at_one_k_point_ev": 2.244, "largest_force_left_ev_angstrom": 0.31, "structure_from_learned_potential": {"lattice_angstrom": [[9.567, 5.524, 0.0], [-9.567, 5.524, 0.0], [0.0, 0.0, 48.649]], "sites_fractional": [["Ga", 0.0003, 0.499, 0.578], ["Ga", 0.1623, 0.8356, 0.5774], ["Ga", 0.0011, 0.0021, 0.575], ["Ga", 0.1636, 0.3291, 0.5777], ["Ga", 0.3369, 0.6702, 0.5785], ["Ga", 0.3313, 0.1626, 0.5759], ["Ga", 0.4962, 0.4949, 0.5765], ["Ga", 0.6674, 0.8313, 0.5766], ["Ga", 0.4981, 0.9987, 0.5753], ["Ga", 0.6669, 0.332, 0.574], ["Ga", 0.8349, 0.6703, 0.5775], ["Ga", 0.8314, 0.1664, 0.5769], ["N", 0.1674, 0.6684, 0.5656], ["N", 0.3309, 0.9974, 0.563], ["N", 0.1677, 0.1673, 0.5627], ["N", 0.3299, 0.4991, 0.5646], ["N", 0.5008, 0.8332, 0.5632], ["N", 0.4979, 0.3311, 0.5633], ["N", 0.6646, 0.6604, 0.5637], ["N", 0.8327, 0.0004, 0.5635], ["N", 0.6662, 0.1636, 0.5623], ["N", 0.8361, 0.5033, 0.5644], ["N", 0.9979, 0.834, 0.5626], ["N", 0.9997, 0.3332, 0.5641], ["Ga", 0.1673, 0.6672, 0.5244], ["Ga", 0.3328, 0.9995, 0.5232], ["Ga", 0.1669, 0.1671, 0.523], ["Ga", 0.3325, 0.5, 0.524], ["Ga", 0.5, 0.833, 0.5234], ["Ga", 0.4993, 0.3332, 0.5231], ["Ga", 0.6667, 0.6657, 0.5236], ["Ga", 0.8329, 0.0, 0.5234], ["Ga", 0.6668, 0.1655, 0.5228], ["Ga", 0.8346, 0.5014, 0.5237], ["Ga", 0.9999, 0.8333, 0.5231], ["Ga", 0.0001, 0.3333, 0.5238], ["N", 0.0, 0.5, 0.5102], ["N", 0.1667, 0.8333, 0.5102], ["N", 0.0, 0.0, 0.5102], ["N", 0.1667, 0.3333, 0.5102], ["N", 0.3333, 0.6667, 0.5102], ["N", 0.3333, 0.1667, 0.5102], ["N", 0.5, 0.5, 0.5102], ["N", 0.6667, 0.8333, 0.5102], ["N", 0.5, 0.0, 0.5102], ["N", 0.6667, 0.3333, 0.5102], ["N", 0.8333, 0.6667, 0.5102], ["N", 0.8333, 0.1667, 0.5102], ["Ga", 0.0, 0.5, 0.47], ["Ga", 0.1667, 0.8333, 0.47], ["Ga", 0.0, 0.0, 0.47], ["Ga", 0.1667, 0.3333, 0.47], ["Ga", 0.3333, 0.6667, 0.47], ["Ga", 0.3333, 0.1667, 0.47], ["Ga", 0.5, 0.5, 0.47], ["Ga", 0.6667, 0.8333, 0.47], ["Ga", 0.5, 0.0, 0.47], ["Ga", 0.6667, 0.3333, 0.47], ["Ga", 0.8333, 0.6667, 0.47], ["Ga", 0.8333, 0.1667, 0.47], ["N", 0.1667, 0.6667, 0.4568], ["N", 0.3333, 1.0, 0.4568], ["N", 0.1667, 0.1667, 0.4568], ["N", 0.3333, 0.5, 0.4568], ["N", 0.5, 0.8333, 0.4568], ["N", 0.5, 0.3333, 0.4568], ["N", 0.6667, 0.6667, 0.4568], ["N", 0.8333, 1.0, 0.4568], ["N", 0.6667, 0.1667, 0.4568], ["N", 0.8333, 0.5, 0.4568], ["N", 0.0, 0.8333, 0.4568], ["N", 1.0, 0.3333, 0.4568], ["Ga", 0.1667, 0.6667, 0.4166], ["Ga", 0.3333, 1.0, 0.4166], ["Ga", 0.1667, 0.1667, 0.4166], ["Ga", 0.3333, 0.5, 0.4166], ["Ga", 0.5, 0.8333, 0.4166], ["Ga", 0.5, 0.3333, 0.4166], ["Ga", 0.6667, 0.6667, 0.4166], ["Ga", 0.8333, 1.0, 0.4166], ["Ga", 0.6667, 0.1667, 0.4166], ["Ga", 0.8333, 0.5, 0.4166], ["Ga", 0.0, 0.8333, 0.4166], ["Ga", 1.0, 0.3333, 0.4166], ["N", 0.0, 0.5, 0.4034], ["N", 0.1667, 0.8333, 0.4034], ["N", 0.0, 0.0, 0.4034], ["N", 0.1667, 0.3333, 0.4034], ["N", 0.3333, 0.6667, 0.4034], ["N", 0.3333, 0.1667, 0.4034], ["N", 0.5, 0.5, 0.4034], ["N", 0.6667, 0.8333, 0.4034], ["N", 0.5, 0.0, 0.4034], ["N", 0.6667, 0.3333, 0.4034], ["N", 0.8333, 0.6667, 0.4034], ["N", 0.8333, 0.1667, 0.4034], ["Ga", 0.0, 0.5, 0.3632], ["Ga", 0.1667, 0.8333, 0.3632], ["Ga", 0.0, 0.0, 0.3632], ["Ga", 0.1667, 0.3333, 0.3632], ["Ga", 0.3333, 0.6667, 0.3632], ["Ga", 0.3333, 0.1667, 0.3632], ["Ga", 0.5, 0.5, 0.3632], ["Ga", 0.6667, 0.8333, 0.3632], ["Ga", 0.5, 0.0, 0.3632], ["Ga", 0.6667, 0.3333, 0.3632], ["Ga", 0.8333, 0.6667, 0.3632], ["Ga", 0.8333, 0.1667, 0.3632], ["N", 0.1667, 0.6667, 0.35], ["N", 0.3333, 1.0, 0.35], ["N", 0.1667, 0.1667, 0.35], ["N", 0.3333, 0.5, 0.35], ["N", 0.5, 0.8333, 0.35], ["N", 0.5, 0.3333, 0.35], ["N", 0.6667, 0.6667, 0.35], ["N", 0.8333, 1.0, 0.35], ["N", 0.6667, 0.1667, 0.35], ["N", 0.8333, 0.5, 0.35], ["N", 0.0, 0.8333, 0.35], ["N", 1.0, 0.3333, 0.35], ["H", 0.3333, 1.0, 0.3291], ["H", 0.1667, 0.1667, 0.3291], ["H", 0.3333, 0.5, 0.3291], ["H", 0.5, 0.8333, 0.3291], ["H", 0.6667, 0.6667, 0.3291], ["H", 0.6667, 0.1667, 0.3291], ["H", 0.8333, 0.5, 0.3291], ["H", 0.0, 0.8333, 0.3291], ["H", 1.0, 0.3333, 0.3291], ["Ga", 0.0018, 0.4988, 0.0007], ["Ga", 0.1647, 0.8296, 0.0017], ["Ga", 0.0007, 0.9998, 0.9995], ["Ga", 0.1698, 0.3345, 0.9999], ["Ga", 0.3304, 0.6601, 0.997], ["Ga", 0.3327, 0.1667, 0.9991], ["Ga", 0.5008, 0.5033, 0.9993], ["Ga", 0.6742, 0.8372, 0.0], ["Ga", 0.4988, 0.9981, 0.0066], ["Ga", 0.6704, 0.335, 0.0005], ["Ga", 0.8299, 0.6605, 0.9991], ["Ga", 0.8384, 0.1683, 0.0015], ["N", 0.1694, 0.6654, 0.0134], ["N", 0.3327, 0.9991, 0.0141], ["N", 0.1667, 0.1666, 0.0131], ["N", 0.3347, 0.5005, 0.0133], ["N", 0.5001, 0.8299, 0.0114], ["N", 0.5016, 0.3347, 0.0118], ["N", 0.6676, 0.6679, 0.0133], ["N", 0.8366, 0.0017, 0.014], ["N", 0.6675, 0.1646, 0.0135], ["N", 0.8364, 0.5, 0.014], ["N", 0.9961, 0.8299, 0.0129], ["N", 0.0033, 0.3348, 0.0141], ["Ga", 0.1674, 0.666, 0.0532], ["Ga", 0.3318, 0.0002, 0.0543], ["Ga", 0.1663, 0.1668, 0.053], ["Ga", 0.3335, 0.5001, 0.053], ["Ga", 0.4996, 0.8302, 0.0533], ["Ga", 0.5, 0.3339, 0.0526], ["Ga", 0.667, 0.6663, 0.0531], ["Ga", 0.8343, 0.0, 0.0536], ["Ga", 0.6684, 0.168, 0.0542], ["Ga", 0.8345, 0.501, 0.0535], ["Ga", 0.9984, 0.8326, 0.053], ["Ga", 0.0014, 0.3343, 0.0536], ["N", 0.0, 0.5, 0.0665], ["N", 0.1667, 0.8333, 0.0665], ["N", 0.0, 0.0, 0.0665], ["N", 0.1667, 0.3333, 0.0665], ["N", 0.3333, 0.6667, 0.0665], ["N", 0.3333, 0.1667, 0.0665], ["N", 0.5, 0.5, 0.0665], ["N", 0.6667, 0.8333, 0.0665], ["N", 0.5, 0.0, 0.0665], ["N", 0.6667, 0.3333, 0.0665], ["N", 0.8333, 0.6667, 0.0665], ["N", 0.8333, 0.1667, 0.0665], ["Ga", 0.0, 0.5, 0.1068], ["Ga", 0.1667, 0.8333, 0.1068], ["Ga", 0.0, 0.0, 0.1068], ["Ga", 0.1667, 0.3333, 0.1068], ["Ga", 0.3333, 0.6667, 0.1068], ["Ga", 0.3333, 0.1667, 0.1068], ["Ga", 0.5, 0.5, 0.1068], ["Ga", 0.6667, 0.8333, 0.1068], ["Ga", 0.5, 0.0, 0.1068], ["Ga", 0.6667, 0.3333, 0.1068], ["Ga", 0.8333, 0.6667, 0.1068], ["Ga", 0.8333, 0.1667, 0.1068], ["N", 0.1667, 0.6667, 0.1199], ["N", 0.3333, 1.0, 0.1199], ["N", 0.1667, 0.1667, 0.1199], ["N", 0.3333, 0.5, 0.1199], ["N", 0.5, 0.8333, 0.1199], ["N", 0.5, 0.3333, 0.1199], ["N", 0.6667, 0.6667, 0.1199], ["N", 0.8333, 1.0, 0.1199], ["N", 0.6667, 0.1667, 0.1199], ["N", 0.8333, 0.5, 0.1199], ["N", 0.0, 0.8333, 0.1199], ["N", 1.0, 0.3333, 0.1199], ["Ga", 0.1667, 0.6667, 0.1602], ["Ga", 0.3333, 1.0, 0.1602], ["Ga", 0.1667, 0.1667, 0.1602], ["Ga", 0.3333, 0.5, 0.1602], ["Ga", 0.5, 0.8333, 0.1602], ["Ga", 0.5, 0.3333, 0.1602], ["Ga", 0.6667, 0.6667, 0.1602], ["Ga", 0.8333, 1.0, 0.1602], ["Ga", 0.6667, 0.1667, 0.1602], ["Ga", 0.8333, 0.5, 0.1602], ["Ga", 0.0, 0.8333, 0.1602], ["Ga", 1.0, 0.3333, 0.1602], ["N", 0.0, 0.5, 0.1733], ["N", 0.1667, 0.8333, 0.1733], ["N", 0.0, 0.0, 0.1733], ["N", 0.1667, 0.3333, 0.1733], ["N", 0.3333, 0.6667, 0.1733], ["N", 0.3333, 0.1667, 0.1733], ["N", 0.5, 0.5, 0.1733], ["N", 0.6667, 0.8333, 0.1733], ["N", 0.5, 0.0, 0.1733], ["N", 0.6667, 0.3333, 0.1733], ["N", 0.8333, 0.6667, 0.1733], ["N", 0.8333, 0.1667, 0.1733], ["Ga", 0.0, 0.5, 0.2135], ["Ga", 0.1667, 0.8333, 0.2135], ["Ga", 0.0, 0.0, 0.2135], ["Ga", 0.1667, 0.3333, 0.2135], ["Ga", 0.3333, 0.6667, 0.2135], ["Ga", 0.3333, 0.1667, 0.2135], ["Ga", 0.5, 0.5, 0.2135], ["Ga", 0.6667, 0.8333, 0.2135], ["Ga", 0.5, 0.0, 0.2135], ["Ga", 0.6667, 0.3333, 0.2135], ["Ga", 0.8333, 0.6667, 0.2135], ["Ga", 0.8333, 0.1667, 0.2135], ["N", 0.1667, 0.6667, 0.2267], ["N", 0.3333, 1.0, 0.2267], ["N", 0.1667, 0.1667, 0.2267], ["N", 0.3333, 0.5, 0.2267], ["N", 0.5, 0.8333, 0.2267], ["N", 0.5, 0.3333, 0.2267], ["N", 0.6667, 0.6667, 0.2267], ["N", 0.8333, 1.0, 0.2267], ["N", 0.6667, 0.1667, 0.2267], ["N", 0.8333, 0.5, 0.2267], ["N", 0.0, 0.8333, 0.2267], ["N", 1.0, 0.3333, 0.2267], ["H", 0.3333, 1.0, 0.2477], ["H", 0.1667, 0.1667, 0.2477], ["H", 0.3333, 0.5, 0.2477], ["H", 0.5, 0.8333, 0.2477], ["H", 0.6667, 0.6667, 0.2477], ["H", 0.6667, 0.1667, 0.2477], ["H", 0.8333, 0.5, 0.2477], ["H", 0.0, 0.8333, 0.2477], ["H", 1.0, 0.3333, 0.2477], ["O", 0.006, 0.4899, 0.6163], ["O", 0.0251, 0.287, 0.8166], ["O", 0.7896, 0.3266, 0.6617], ["Ga", 0.1777, 0.7915, 0.6779], ["O", 0.7817, 0.1205, 0.8499], ["O", 0.9711, 0.6337, 0.9233], ["Nb", 0.6593, 0.1811, 0.6374], ["Ga", 0.8636, 0.9739, 0.9376], ["O", 0.3271, 0.2906, 0.6671], ["Nb", 0.9845, 0.4362, 0.6524], ["O", 0.4985, 0.6489, 0.8124], ["O", 0.8261, 0.8008, 0.9205], ["Ga", 0.174, 0.9906, 0.9476], ["Ga", 0.7024, 0.9052, 0.6757], ["O", 0.1973, 0.7119, 0.8174], ["O", 0.6616, 0.3588, 0.7697], ["O", 0.9944, 0.1555, 0.9191], ["Ga", 0.4713, 0.2746, 0.9092], ["Nb", 0.214, 0.3618, 0.8054], ["Nb", 0.1893, 0.7914, 0.7526], ["O", 0.6714, 0.3043, 0.6106], ["O", 0.2611, 0.5112, 0.7833], ["O", 0.4245, 0.1627, 0.8052], ["Ga", 0.1503, 0.669, 0.9447], ["O", 0.1988, 0.9452, 0.7694], ["Ga", 0.1847, 0.484, 0.8745], ["O", 0.1598, 0.8246, 0.9643], ["O", 0.7153, 0.8544, 0.963], ["O", 0.7963, 0.5699, 0.7278], ["O", 0.7774, 0.6058, 0.9626], ["O", 0.9623, 0.7414, 0.818], ["Nb", 0.012, 0.31, 0.9394], ["O", 0.3365, 0.8742, 0.6573], ["Ga", 0.9682, 0.7823, 0.9051], ["O", 0.9487, 0.9979, 0.8676], ["O", 0.1256, 0.611, 0.8739], ["O", 0.4962, 0.8763, 0.8164], ["O", 0.6041, 0.5064, 0.8477], ["O", 0.872, 0.7128, 0.6151], ["O", 0.3742, 0.6875, 0.6162], ["O", 0.5313, 0.7471, 0.6613], ["O", 0.1405, 0.9369, 0.9118], ["O", 0.95, 0.7561, 0.8674], ["O", 0.499, 0.5476, 0.9625], ["O", 0.8781, 0.3428, 0.9198], ["Nb", 0.8078, 0.4555, 0.9361], ["Nb", 0.7538, 0.6369, 0.6951], ["Ga", 0.6866, 0.9833, 0.8206], ["O", 0.6722, 0.3061, 0.8268], ["O", 0.5361, 0.214, 0.7058], ["O", 0.7113, 0.3311, 0.9646], ["Nb", 0.8688, 0.3215, 0.8195], ["O", 0.5338, 0.6893, 0.9211], ["Ga", 0.482, 0.2902, 0.6774], ["O", 0.2684, 0.7784, 0.9173], ["O", 0.1795, 0.3575, 0.9619], ["O", 0.3666, 0.5293, 0.8838], ["O", 0.3317, 0.7659, 0.7678], ["O", 0.607, 0.7556, 0.8636], ["O", 0.0039, 0.0149, 0.6136], ["O", 0.882, 0.1798, 0.9649], ["Ga", 0.3133, 0.3076, 0.6309], ["Nb", 0.3311, 0.927, 0.8944], ["O", 0.7171, 0.1369, 0.7991], ["O", 0.0451, 0.2998, 0.8726], ["Nb", 0.0753, 0.6953, 0.8473], ["O", 0.2153, 0.2311, 0.7818], ["O", 0.4927, 0.1614, 0.6536], ["O", 0.8825, 0.9718, 0.6576], ["O", 0.1515, 0.8715, 0.6143], ["Ga", 0.3155, 0.0065, 0.6345], ["O", 0.8166, 0.3112, 0.7299], ["Nb", 0.482, 0.5834, 0.8484], ["O", 0.0788, 0.598, 0.6735], ["Nb", 0.3528, 0.702, 0.804], ["O", 0.1417, 0.9292, 0.6623], ["O", 0.2752, 0.5358, 0.837], ["O", 0.8967, 0.7229, 0.6699], ["O", 0.4835, 0.0022, 0.6136], ["O", 0.6665, 0.8078, 0.6132], ["O", 0.4852, 0.9111, 0.8842], ["Ga", 0.5895, 0.835, 0.8956], ["O", 0.1534, 0.2949, 0.6155], ["O", 0.8314, 0.1713, 0.6154], ["O", 0.3266, 0.1612, 0.6141], ["O", 0.0231, 0.2966, 0.6597], ["O", 0.0178, 0.6337, 0.7576], ["Nb", 0.6386, 0.1423, 0.7215], ["O", 0.5451, 0.073, 0.7541], ["Ga", 0.239, 0.0863, 0.7934], ["Nb", 0.9429, 0.8828, 0.8336], ["O", 0.1724, 0.4707, 0.9178], ["O", 0.8006, 0.9054, 0.8179], ["O", 0.6717, 0.0132, 0.7048], ["O", 0.4701, 0.4776, 0.6159], ["O", 0.3747, 0.362, 0.9212], ["O", 0.0113, 0.9922, 0.9615], ["O", 0.9369, 0.4817, 0.8393], ["Nb", 0.8327, 0.4541, 0.753], ["O", 0.7523, 0.9927, 0.9073], ["O", 0.3585, 0.3568, 0.8286], ["O", 0.2243, 0.8777, 0.8609], ["O", 0.6434, 0.0114, 0.6527], ["O", 0.7143, 0.7754, 0.701], ["O", 0.1109, 0.0269, 0.8218], ["Nb", 0.9783, 0.8626, 0.6382], ["O", 0.4575, 0.2385, 0.8706], ["O", 0.0085, 0.4969, 0.9622], ["O", 0.6554, 0.4168, 0.9144], ["O", 0.3201, 0.1401, 0.9628], ["O", 0.6136, 0.4796, 0.6786], ["O", 0.4199, 0.0937, 0.9154], ["Ga", 0.5222, 0.6539, 0.6289], ["Nb", 0.8987, 0.1214, 0.8791], ["Ga", 0.9642, 0.1422, 0.6346], ["O", 0.3038, 0.644, 0.9596], ["Ga", 0.6764, 0.6845, 0.9455], ["O", 0.9067, 0.4068, 0.7856], ["Nb", 0.5134, 0.3142, 0.8371], ["Ga", 0.4699, 0.8531, 0.6391], ["O", 0.2076, 0.8193, 0.7152], ["Nb", 0.3589, 0.5146, 0.9302], ["Ga", 0.5805, 0.1762, 0.7866]]}, "structure_after_r2scan": {"lattice_angstrom": [[9.567, 5.524, 0.0], [-9.567, 5.524, 0.0], [0.0, 0.0, 48.649]], "sites_fractional": [["Ga", 1.0, 0.4991, 0.5778], ["Ga", 0.164, 0.8373, 0.5772], ["Ga", 0.0011, 0.0005, 0.5772], ["Ga", 0.1616, 0.329, 0.5771], ["Ga", 0.3369, 0.6715, 0.5783], ["Ga", 0.3313, 0.1644, 0.5743], ["Ga", 0.4958, 0.4959, 0.5773], ["Ga", 0.67, 0.8304, 0.5779], ["Ga", 0.4983, 0.9993, 0.575], ["Ga", 0.6661, 0.3319, 0.5741], ["Ga", 0.8343, 0.668, 0.5763], ["Ga", 0.8301, 0.1662, 0.5774], ["N", 0.1674, 0.6685, 0.5654], ["N", 0.3329, 0.9993, 0.5622], ["N", 0.1645, 0.1652, 0.5627], ["N", 0.33, 0.5001, 0.5648], ["N", 0.504, 0.8341, 0.5638], ["N", 0.4992, 0.3341, 0.563], ["N", 0.6636, 0.6602, 0.5637], ["N", 0.8332, 0.0001, 0.5644], ["N", 0.666, 0.1639, 0.5625], ["N", 0.8357, 0.5013, 0.5639], ["N", 0.9982, 0.8351, 0.5628], ["N", 0.9976, 0.3325, 0.564], ["Ga", 0.1671, 0.6673, 0.5244], ["Ga", 0.333, 0.9995, 0.5228], ["Ga", 0.1656, 0.1661, 0.5231], ["Ga", 0.3327, 0.5002, 0.5241], ["Ga", 0.5009, 0.8332, 0.5237], ["Ga", 0.4999, 0.3341, 0.523], ["Ga", 0.6662, 0.6656, 0.5237], ["Ga", 0.8333, 0.0, 0.5241], ["Ga", 0.6669, 0.1656, 0.5229], ["Ga", 0.8346, 0.5011, 0.5235], ["Ga", 0.0002, 0.8342, 0.5233], ["Ga", 0.9996, 0.3332, 0.5238], ["N", 0.0, 0.5, 0.5102], ["N", 0.1667, 0.8333, 0.5102], ["N", 0.0, 0.0, 0.5102], ["N", 0.1667, 0.3333, 0.5102], ["N", 0.3333, 0.6667, 0.5102], ["N", 0.3333, 0.1667, 0.5102], ["N", 0.5, 0.5, 0.5102], ["N", 0.6667, 0.8333, 0.5102], ["N", 0.5, 0.0, 0.5102], ["N", 0.6667, 0.3333, 0.5102], ["N", 0.8333, 0.6667, 0.5102], ["N", 0.8333, 0.1667, 0.5102], ["Ga", 0.0, 0.5, 0.47], ["Ga", 0.1667, 0.8333, 0.47], ["Ga", 0.0, 0.0, 0.47], ["Ga", 0.1667, 0.3333, 0.47], ["Ga", 0.3333, 0.6667, 0.47], ["Ga", 0.3333, 0.1667, 0.47], ["Ga", 0.5, 0.5, 0.47], ["Ga", 0.6667, 0.8333, 0.47], ["Ga", 0.5, 0.0, 0.47], ["Ga", 0.6667, 0.3333, 0.47], ["Ga", 0.8333, 0.6667, 0.47], ["Ga", 0.8333, 0.1667, 0.47], ["N", 0.1667, 0.6667, 0.4568], ["N", 0.3333, 1.0, 0.4568], ["N", 0.1667, 0.1667, 0.4568], ["N", 0.3333, 0.5, 0.4568], ["N", 0.5, 0.8333, 0.4568], ["N", 0.5, 0.3333, 0.4568], ["N", 0.6667, 0.6667, 0.4568], ["N", 0.8333, 1.0, 0.4568], ["N", 0.6667, 0.1667, 0.4568], ["N", 0.8333, 0.5, 0.4568], ["N", 0.0, 0.8333, 0.4568], ["N", 1.0, 0.3333, 0.4568], ["Ga", 0.1667, 0.6667, 0.4166], ["Ga", 0.3333, 1.0, 0.4166], ["Ga", 0.1667, 0.1667, 0.4166], ["Ga", 0.3333, 0.5, 0.4166], ["Ga", 0.5, 0.8333, 0.4166], ["Ga", 0.5, 0.3333, 0.4166], ["Ga", 0.6667, 0.6667, 0.4166], ["Ga", 0.8333, 1.0, 0.4166], ["Ga", 0.6667, 0.1667, 0.4166], ["Ga", 0.8333, 0.5, 0.4166], ["Ga", 0.0, 0.8333, 0.4166], ["Ga", 1.0, 0.3333, 0.4166], ["N", 0.0, 0.5, 0.4034], ["N", 0.1667, 0.8333, 0.4034], ["N", 0.0, 0.0, 0.4034], ["N", 0.1667, 0.3333, 0.4034], ["N", 0.3333, 0.6667, 0.4034], ["N", 0.3333, 0.1667, 0.4034], ["N", 0.5, 0.5, 0.4034], ["N", 0.6667, 0.8333, 0.4034], ["N", 0.5, 0.0, 0.4034], ["N", 0.6667, 0.3333, 0.4034], ["N", 0.8333, 0.6667, 0.4034], ["N", 0.8333, 0.1667, 0.4034], ["Ga", 0.0, 0.5, 0.3632], ["Ga", 0.1667, 0.8333, 0.3632], ["Ga", 0.0, 0.0, 0.3632], ["Ga", 0.1667, 0.3333, 0.3632], ["Ga", 0.3333, 0.6667, 0.3632], ["Ga", 0.3333, 0.1667, 0.3632], ["Ga", 0.5, 0.5, 0.3632], ["Ga", 0.6667, 0.8333, 0.3632], ["Ga", 0.5, 0.0, 0.3632], ["Ga", 0.6667, 0.3333, 0.3632], ["Ga", 0.8333, 0.6667, 0.3632], ["Ga", 0.8333, 0.1667, 0.3632], ["N", 0.1667, 0.6667, 0.35], ["N", 0.3333, 1.0, 0.35], ["N", 0.1667, 0.1667, 0.35], ["N", 0.3333, 0.5, 0.35], ["N", 0.5, 0.8333, 0.35], ["N", 0.5, 0.3333, 0.35], ["N", 0.6667, 0.6667, 0.35], ["N", 0.8333, 1.0, 0.35], ["N", 0.6667, 0.1667, 0.35], ["N", 0.8333, 0.5, 0.35], ["N", 0.0, 0.8333, 0.35], ["N", 1.0, 0.3333, 0.35], ["H", 0.3333, 1.0, 0.3291], ["H", 0.1667, 0.1667, 0.3291], ["H", 0.3333, 0.5, 0.3291], ["H", 0.5, 0.8333, 0.3291], ["H", 0.6667, 0.6667, 0.3291], ["H", 0.6667, 0.1667, 0.3291], ["H", 0.8333, 0.5, 0.3291], ["H", 0.0, 0.8333, 0.3291], ["H", 1.0, 0.3333, 0.3291], ["Ga", 0.0007, 0.4995, 0.0004], ["Ga", 0.1642, 0.8304, 0.0015], ["Ga", 0.0001, 0.0003, 0.9993], ["Ga", 0.1691, 0.3352, 0.9996], ["Ga", 0.3294, 0.6609, 0.9969], ["Ga", 0.3323, 0.1677, 0.9987], ["Ga", 0.4999, 0.5044, 0.9989], ["Ga", 0.6736, 0.8382, 0.0], ["Ga", 0.4983, 0.9991, 0.0063], ["Ga", 0.6697, 0.3354, 0.0005], ["Ga", 0.8286, 0.6607, 0.9988], ["Ga", 0.838, 0.1688, 0.0014], ["N", 0.1685, 0.6659, 0.0132], ["N", 0.3323, 0.0001, 0.0139], ["N", 0.1662, 0.1673, 0.013], ["N", 0.334, 0.5012, 0.0131], ["N", 0.4994, 0.8305, 0.0114], ["N", 0.5011, 0.3357, 0.0117], ["N", 0.6669, 0.6685, 0.0132], ["N", 0.8366, 0.0025, 0.014], ["N", 0.6676, 0.1655, 0.0134], ["N", 0.8358, 0.5007, 0.0138], ["N", 0.9956, 0.8305, 0.0127], ["N", 0.003, 0.3358, 0.0139], ["Ga", 0.1671, 0.666, 0.0531], ["Ga", 0.3316, 0.0004, 0.0541], ["Ga", 0.1661, 0.167, 0.0529], ["Ga", 0.3333, 0.5001, 0.0529], ["Ga", 0.4994, 0.8304, 0.0532], ["Ga", 0.4998, 0.3341, 0.0525], ["Ga", 0.6669, 0.6664, 0.053], ["Ga", 0.8344, 0.0002, 0.0535], ["Ga", 0.6684, 0.1681, 0.0541], ["Ga", 0.8345, 0.5012, 0.0534], ["Ga", 0.9982, 0.8326, 0.0529], ["Ga", 0.0014, 0.3344, 0.0535], ["N", 0.0, 0.5, 0.0665], ["N", 0.1667, 0.8333, 0.0665], ["N", 0.0, 0.0, 0.0665], ["N", 0.1667, 0.3333, 0.0665], ["N", 0.3333, 0.6667, 0.0665], ["N", 0.3333, 0.1667, 0.0665], ["N", 0.5, 0.5, 0.0665], ["N", 0.6667, 0.8333, 0.0665], ["N", 0.5, 0.0, 0.0665], ["N", 0.6667, 0.3333, 0.0665], ["N", 0.8333, 0.6667, 0.0665], ["N", 0.8333, 0.1667, 0.0665], ["Ga", 0.0, 0.5, 0.1068], ["Ga", 0.1667, 0.8333, 0.1068], ["Ga", 0.0, 0.0, 0.1068], ["Ga", 0.1667, 0.3333, 0.1068], ["Ga", 0.3333, 0.6667, 0.1068], ["Ga", 0.3333, 0.1667, 0.1068], ["Ga", 0.5, 0.5, 0.1068], ["Ga", 0.6667, 0.8333, 0.1068], ["Ga", 0.5, 0.0, 0.1068], ["Ga", 0.6667, 0.3333, 0.1068], ["Ga", 0.8333, 0.6667, 0.1068], ["Ga", 0.8333, 0.1667, 0.1068], ["N", 0.1667, 0.6667, 0.1199], ["N", 0.3333, 1.0, 0.1199], ["N", 0.1667, 0.1667, 0.1199], ["N", 0.3333, 0.5, 0.1199], ["N", 0.5, 0.8333, 0.1199], ["N", 0.5, 0.3333, 0.1199], ["N", 0.6667, 0.6667, 0.1199], ["N", 0.8333, 1.0, 0.1199], ["N", 0.6667, 0.1667, 0.1199], ["N", 0.8333, 0.5, 0.1199], ["N", 0.0, 0.8333, 0.1199], ["N", 1.0, 0.3333, 0.1199], ["Ga", 0.1667, 0.6667, 0.1602], ["Ga", 0.3333, 1.0, 0.1602], ["Ga", 0.1667, 0.1667, 0.1602], ["Ga", 0.3333, 0.5, 0.1602], ["Ga", 0.5, 0.8333, 0.1602], ["Ga", 0.5, 0.3333, 0.1602], ["Ga", 0.6667, 0.6667, 0.1602], ["Ga", 0.8333, 1.0, 0.1602], ["Ga", 0.6667, 0.1667, 0.1602], ["Ga", 0.8333, 0.5, 0.1602], ["Ga", 0.0, 0.8333, 0.1602], ["Ga", 1.0, 0.3333, 0.1602], ["N", 0.0, 0.5, 0.1733], ["N", 0.1667, 0.8333, 0.1733], ["N", 0.0, 0.0, 0.1733], ["N", 0.1667, 0.3333, 0.1733], ["N", 0.3333, 0.6667, 0.1733], ["N", 0.3333, 0.1667, 0.1733], ["N", 0.5, 0.5, 0.1733], ["N", 0.6667, 0.8333, 0.1733], ["N", 0.5, 0.0, 0.1733], ["N", 0.6667, 0.3333, 0.1733], ["N", 0.8333, 0.6667, 0.1733], ["N", 0.8333, 0.1667, 0.1733], ["Ga", 0.0, 0.5, 0.2135], ["Ga", 0.1667, 0.8333, 0.2135], ["Ga", 0.0, 0.0, 0.2135], ["Ga", 0.1667, 0.3333, 0.2135], ["Ga", 0.3333, 0.6667, 0.2135], ["Ga", 0.3333, 0.1667, 0.2135], ["Ga", 0.5, 0.5, 0.2135], ["Ga", 0.6667, 0.8333, 0.2135], ["Ga", 0.5, 0.0, 0.2135], ["Ga", 0.6667, 0.3333, 0.2135], ["Ga", 0.8333, 0.6667, 0.2135], ["Ga", 0.8333, 0.1667, 0.2135], ["N", 0.1667, 0.6667, 0.2267], ["N", 0.3333, 1.0, 0.2267], ["N", 0.1667, 0.1667, 0.2267], ["N", 0.3333, 0.5, 0.2267], ["N", 0.5, 0.8333, 0.2267], ["N", 0.5, 0.3333, 0.2267], ["N", 0.6667, 0.6667, 0.2267], ["N", 0.8333, 1.0, 0.2267], ["N", 0.6667, 0.1667, 0.2267], ["N", 0.8333, 0.5, 0.2267], ["N", 0.0, 0.8333, 0.2267], ["N", 1.0, 0.3333, 0.2267], ["H", 0.3333, 1.0, 0.2477], ["H", 0.1667, 0.1667, 0.2477], ["H", 0.3333, 0.5, 0.2477], ["H", 0.5, 0.8333, 0.2477], ["H", 0.6667, 0.6667, 0.2477], ["H", 0.6667, 0.1667, 0.2477], ["H", 0.8333, 0.5, 0.2477], ["H", 0.0, 0.8333, 0.2477], ["H", 1.0, 0.3333, 0.2477], ["O", 0.0032, 0.4848, 0.616], ["O", 0.0162, 0.2944, 0.8155], ["O", 0.7878, 0.3309, 0.662], ["Ga", 0.1578, 0.7795, 0.677], ["O", 0.772, 0.1187, 0.8505], ["O", 0.9652, 0.634, 0.9229], ["Nb", 0.6541, 0.1869, 0.6386], ["Ga", 0.8602, 0.9763, 0.9377], ["O", 0.2827, 0.2447, 0.6648], ["Nb", 0.9818, 0.4296, 0.652], ["O", 0.488, 0.6507, 0.8125], ["O", 0.8216, 0.8032, 0.9203], ["Ga", 0.1719, 0.9918, 0.9474], ["Ga", 0.6774, 0.9054, 0.6793], ["O", 0.1846, 0.7122, 0.8174], ["O", 0.646, 0.3646, 0.7685], ["O", 0.9922, 0.1577, 0.9188], ["Ga", 0.4654, 0.2734, 0.91], ["Nb", 0.2058, 0.3679, 0.8055], ["Nb", 0.1764, 0.7947, 0.7515], ["O", 0.669, 0.3054, 0.6107], ["O", 0.2544, 0.5168, 0.7832], ["O", 0.4084, 0.1655, 0.8053], ["Ga", 0.1474, 0.6704, 0.9445], ["O", 0.1858, 0.9511, 0.7673], ["Ga", 0.1765, 0.4861, 0.8748], ["O", 0.1607, 0.8268, 0.9639], ["O", 0.7127, 0.8557, 0.9629], ["O", 0.7803, 0.5721, 0.7249], ["O", 0.7762, 0.6081, 0.9622], ["O", 0.9496, 0.7429, 0.8178], ["Nb", 0.0088, 0.3112, 0.9393], ["O", 0.3193, 0.8876, 0.658], ["Ga", 0.9632, 0.7837, 0.9052], ["O", 0.9412, 0.0005, 0.8671], ["O", 0.1047, 0.6023, 0.8733], ["O", 0.487, 0.8787, 0.8162], ["O", 0.5956, 0.5083, 0.8469], ["O", 0.8712, 0.6989, 0.6134], ["O", 0.379, 0.699, 0.6159], ["O", 0.5149, 0.7479, 0.662], ["O", 0.1366, 0.9367, 0.9116], ["O", 0.9421, 0.7582, 0.8675], ["O", 0.4974, 0.549, 0.9621], ["O", 0.8742, 0.3424, 0.9195], ["Nb", 0.8042, 0.4557, 0.9358], ["Nb", 0.6874, 0.6208, 0.6976], ["Ga", 0.6774, 0.9853, 0.8214], ["O", 0.6556, 0.3054, 0.824], ["O", 0.4938, 0.1893, 0.7074], ["O", 0.7075, 0.3326, 0.9643], ["Nb", 0.8589, 0.3256, 0.8177], ["O", 0.5312, 0.6909, 0.9208], ["Ga", 0.4392, 0.2678, 0.6803], ["O", 0.2591, 0.7698, 0.9156], ["O", 0.1763, 0.3581, 0.9617], ["O", 0.3599, 0.5357, 0.8837], ["O", 0.3151, 0.7668, 0.7676], ["O", 0.6026, 0.7598, 0.8633], ["O", 0.9837, 0.0029, 0.616], ["O", 0.8782, 0.1796, 0.9646], ["Ga", 0.3039, 0.3057, 0.63], ["Nb", 0.3239, 0.9242, 0.8941], ["O", 0.7091, 0.1384, 0.7994], ["O", 0.0394, 0.3011, 0.8717], ["Nb", 0.0597, 0.6928, 0.8473], ["O", 0.2059, 0.238, 0.7817], ["O", 0.4887, 0.1723, 0.6536], ["O", 0.8508, 0.9658, 0.6602], ["O", 0.1665, 0.882, 0.6131], ["Ga", 0.3242, 0.0176, 0.6301], ["O", 0.7926, 0.3139, 0.7285], ["Nb", 0.475, 0.5876, 0.8483], ["O", 0.0808, 0.5886, 0.673], ["Nb", 0.3407, 0.7056, 0.8039], ["O", 0.0394, 0.8408, 0.6647], ["O", 0.2676, 0.54, 0.8371], ["O", 0.7619, 0.6734, 0.6629], ["O", 0.4795, 0.0045, 0.6134], ["O", 0.6803, 0.7963, 0.6145], ["O", 0.4802, 0.9124, 0.8838], ["Ga", 0.5855, 0.8381, 0.8955], ["O", 0.1465, 0.2934, 0.6144], ["O", 0.8213, 0.167, 0.6161], ["O", 0.3348, 0.174, 0.612], ["O", 0.0165, 0.2874, 0.6597], ["O", 0.0033, 0.6383, 0.756], ["Nb", 0.6137, 0.1412, 0.7237], ["O", 0.5302, 0.076, 0.757], ["Ga", 0.2261, 0.0893, 0.7922], ["Nb", 0.9324, 0.8857, 0.8335], ["O", 0.1669, 0.4698, 0.9175], ["O", 0.7909, 0.9074, 0.8174], ["O", 0.6462, 0.0129, 0.707], ["O", 0.4628, 0.4805, 0.617], ["O", 0.3722, 0.3658, 0.9208], ["O", 0.0092, 0.9938, 0.9612], ["O", 0.919, 0.4846, 0.8377], ["Nb", 0.8152, 0.4605, 0.7514], ["O", 0.7476, 0.9953, 0.9075], ["O", 0.3463, 0.3571, 0.8293], ["O", 0.2165, 0.8739, 0.8611], ["O", 0.6248, 0.0111, 0.6539], ["O", 0.6761, 0.7747, 0.7062], ["O", 0.0985, 0.0284, 0.8206], ["Nb", 0.9068, 0.8289, 0.6402], ["O", 0.4494, 0.2418, 0.8711], ["O", 0.0052, 0.4984, 0.9619], ["O", 0.6514, 0.4139, 0.9141], ["O", 0.3178, 0.143, 0.9623], ["O", 0.5277, 0.4547, 0.6902], ["O", 0.4139, 0.0921, 0.9151], ["Ga", 0.5195, 0.6593, 0.6299], ["Nb", 0.893, 0.1245, 0.8792], ["Ga", 0.9485, 0.1316, 0.6358], ["O", 0.3013, 0.6454, 0.9594], ["Ga", 0.6739, 0.6865, 0.9454], ["O", 0.8899, 0.407, 0.7837], ["Nb", 0.4983, 0.3157, 0.8373], ["Ga", 0.4511, 0.8544, 0.6412], ["O", 0.198, 0.8173, 0.714], ["Nb", 0.3562, 0.5178, 0.9301], ["Ga", 0.5726, 0.1863, 0.7888]]}, "definitions": "The barrier for holes is the channel's valence edge less the insulator's, and that for electrons is the insulator's conduction edge less the channel's. By our own rule, the glass's valence edge passes over one filled level for every 20 anions, which in oxides usually puts it 0.2 to 0.7 eV under the highest, and with nitrogen can put it further. Its conduction edge passes over up to as many empty levels that are spread over fewer than ten atoms.", "run_times": ["r²SCAN and HSE06 on the channel's crystal (4 atoms): 11 s on 16 vCPUs (Intel Xeon).", "melt, quench and vibrations of the glass with PET-MAD, 6 runs (108 atoms): 2,127 to 2,762 s each on 4 vCPUs (AMD EPYC).", "r²SCAN relaxation of the glass in the DFT code, 6 runs (108 atoms): 172 to 820 s each on 16 vCPUs (AMD EPYC, Intel Xeon).", "levels of the glass in the DFT code, once with HSE06 and twice with dielectric-dependent PBE0, 6 runs (108 atoms): 312 to 695 s each on 16 vCPUs (AMD EPYC, Intel Xeon).", "melt and quench of the insulator on the channel with PET-MAD, 10 runs (291 atoms): 817 to 1,413 s each on 16 vCPUs (AMD EPYC, Intel Xeon).", "r²SCAN relaxation of the stack in the DFT code, 10 runs (381 atoms): 419 to 1,259 s each on 16 vCPUs (AMD EPYC, Intel Xeon)."]}